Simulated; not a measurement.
{"formula": "SrCaAgSi3", "space_group": "Fmmm", "property": "optical response and colour of a metal", "method": {"name": "r²SCAN", "program": "dft", "known_error": "In our tests on 21 metals, its reflectance near 633 nm missed the measured one by 4 percentage points in the median, but by 19 to 28 in copper, TiN and AuAl₂, and in an earlier test by 38 in VN."}, "notes": ["The spectrum is that of independent particles, without local fields or spin–orbit coupling. The free electrons' damping isn't calculated, but taken as 0.1 eV. The transitions between bands are smeared by 0.1 eV, and their lifetimes, which would smooth peaks and dips, are left out.", "A reflectance is a flat surface's at normal incidence, and the colour is that of its mirror reflection in daylight. They and ε are means over polarisations. The film is free-standing and has that mean ε, and the sunlight is AM1.5G. The sphere is far smaller than the wavelength, and a value for a range is a mean over photon energy.", "The lowest plasmon is taken as the first energy at which ε₁ rises through zero with an ε₂ under 2, or under 5 if that zero is sharp. The strongest peak of energy loss can lie far higher. Over 8 eV ε₁ often grazes zero, so the plasmon can be many eV wide, and another zero could have counted. Its energy hasn't been tested against measurement."], "structure": {"cell": {"a": 8.377, "b": 8.966, "c": 14.529}, "sites": [["Sr", "8f", 0.25, 0.25, 0.25], ["Ca", "8h", 0, 0.2452, 0], ["Ag", "8i", 0, 0, 0.3353], ["Si", "8i", 0, 0, 0.1603], ["Si", "16n", 0.2438, 0, 0.0798]], "relaxed_in": "r²SCAN", "starting_structure": "a calculated one from the Open Quantum Materials Database"}, "values": {"unscreened_plasma_energy_of_free_electrons_eV": 1.69, "least_unscreened_plasma_energy_over_polarisations_eV": 1.36, "polarisation_of_plasmon_and_onset": "along a", "lowest_plasmon_eV": 13.18, "interband_onset_eV": null, "reflectance_percent": {"450 nm": 45, "550 nm": 41, "633 nm": 38, "650 nm": 38}, "permittivity_at_633_nm": {"ε1": 13, "ε2": 11}, "interband_ε2": {"0.5 eV": 6.1, "0.75 eV": 13, "1 eV": 21, "1.25 eV": 13, "1.5 eV": 9.0, "2 eV": 12, "3 eV": 14, "5 eV": 7.0}, "colour_CIELAB": {"L*": 70, "a*": -1, "b*": -4, "C*": 5}, "sunlight_absorbed_by_an_opaque_piece_percent": 59, "daylight_through_a_10_nm_film_percent": 29, "width_of_hyperbolic_range_eV": 0.0, "absorption_of_a_small_sphere_in_water_um2_per_um3": {"400 to 700 nm": 10, "700 to 1350 nm": 5.7}, "mean_interband_ε2_from_800_to_2500_nm": 13}, "ground_state": {"method": "r²SCAN", "program": "dft", "energy_above_hull_meV_per_atom": 9, "magnetic_order": "none"}, "notes_on_the_results": {"notes": ["The free electrons' plasma energy is 1.69 eV (2.2 along a, 1.4 along b and 1.4 along c). The plasmon is given for light polarised along a, where the crystal conducts best. That polarisation's ε₁ first rises through zero at 0.43 eV, but with an ε₂ of 13 that is too damped to count as a plasmon. The lowest zero that is sharp, or has little loss, is the plasmon at 13.18 eV.", "Up to 8 eV, the mean ε₂ of the transitions between bands has local peaks of 21 at 1.0 eV and 16 at 2.6 eV. For light polarised along a, the ε₂ of the transitions between bands is already over 1 at 0.3 eV, the lowest energy that is looked at, so no onset is given. A clear window, in which it stays under 1 just above the plasmon, is looked for only where the plasmon lies under 5 eV.", "At 633 nm, by axis, ε is 18 + 15i along a, 4.5 + 5.0i along b and 16 + 14i along c. Depending on the polarisation, it reflects 46% along a, 24% along b and 44% along c, a contrast of 22 points.", "The absorption of a small sphere of it in water has no strong, clear peak between 0.5 and 5 eV, but rises to 74 μm² per μm³ by 5 eV. The sphere's plasmon needs ε₁ near −3.5 and a small ε₂.", "From 3.50 eV to 4.99 eV, ε₁ is negative for one polarisation and positive for another, and that is the widest of several such stretches. But to count as hyperbolic it has to be larger in size than ε₂ in both, and no such range is 0.05 eV wide. Within that stretch it comes nearest at 4.06 eV, where ε is −3.9 + 11i along a, 4.2 + 9.3i along b and −5.6 + 13i along c."]}, "run_times": {"this_property": ["r²SCAN single point with independent-particle optics (12 atoms, 243 k-points, 149 bands, k·p interpolation between the k-points): 2.1 min on 4 vCPUs (AMD EPYC)."]}}